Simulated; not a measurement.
{"formula": "Ho3Al2", "space_group": "P4_2/mnm", "property": "surface energy and work function", "of": {"face": "(0 0 1)", "terminations": ["2 Ho, with Al at 1.48 Å beneath it as cut", "Al, with Ho at 0.41 Å beneath it as cut"]}, "method": {"name": "r²SCAN on a slab", "program": "our DFT code", "known_error": "In our r²SCAN tests on four faces of Fe and Ni, work functions were 0.25 to 1.0 eV too low, and Fe's mean surface energy matched measurement; other magnets' are untested."}, "notes": ["The slab was started in the crystal's magnetic order, and no other was tried at the face.", "The surface stress is rough: in our test on one face of a metal, it went from 0.8 to 1.9 N/m with the mesh and the thickness.", "The cut breaks 18.0 Ho–Al (3.05 to 3.20 Å), 15.0 Ho–Ho (3.49 to 3.78 Å) and 3.0 Al–Al (2.96 Å) bonds per nm², for the two new faces together.", "The slab's two sides differ, so its energy and stress are their means, and any pair of numbers is in the order of the terminations.", "The slab is bare and stoichiometric. A learned potential (PET-OMat) chose its cut and starting positions, from which r²SCAN relaxed it, with its middle held. A reconstruction may have been missed, and no other thickness was tried.", "The remaining notes are on the crystal's structure and ground state.", "Ho is calculated as trivalent, with its 4f electrons held in the core, so their moment and levels are left out. Its PAW file is pslibrary's, regenerated with an added f projector that was set by agreement with VASP."], "caution": "The crystal's structure or ground state is in some doubt; see the notes after the results.", "structure": {"cell": {"a": 8.17, "c": 7.557}, "sites": [["Ho", "4d", 0, 0.5, 0.25], ["Ho", "4f", 0.1511, 0.1511, 0], ["Ho", "4g", 0.2979, 0.7021, 0], ["Al", "8j", 0.3815, 0.3815, 0.1958]], "relaxed_in": "r²SCAN", "starting_structure": "a calculated one from the Materials Project", "slab": {"atoms": 40, "thickness_A": 15.1, "surface_cell": {"a": 8.17, "b": 8.17, "gamma": 90.0}}}, "values": {"mean_surface_energy_J_per_m2": 1.24, "work_function_eV": [2.9, 3.33], "mean_tensile_surface_stress_averaged_over_directions_N_per_m": 1.0, "outer_atoms_move_out_from_slab_middle_A": [{"Ho": -0.08}, {"Al": -0.33}]}, "ground_state": {"method": "r²SCAN", "program": "our DFT code", "energy_above_hull_meV_per_atom": 14, "magnetic_order_without_4f_moments": "antiferromagnetic"}, "notes_on_the_results": {"notes": ["The remaining notes are on the crystal's structure and ground state.", "Only some starts reach its moments, and DFT often gives such a metal moments that the real one lacks, so this one's may not be real. In the real crystal, ordered 4f spins can induce such weak moments, and set their order."]}, "run_times": {"this_property": ["The learned potential PET-OMat, first guess at the structure, which DFT may not use (20 atoms): 15 s on 4 vCPUs (AMD EPYC).", "The learned potential PET-OMat, screening and relaxations of candidate slabs, 4 runs: from 69 s (at most 179 atoms, 1 face) to 4.3 min (at most 96 atoms, 13 faces) on 16 vCPUs (AMD EPYC), summing to 8.1 min.", "Our DFT code, r²SCAN relaxation in a fixed cell, 4 runs (spin-polarised, cell with vacuum): from 4.0 min (40 atoms, 25 k-points, 6 steps) to 15 min (80 atoms, 15 k-points, 5 steps) on 16 vCPUs (AMD EPYC), summing to 33 min.", "Our DFT code, r²SCAN single point, 8 runs (spin-polarised): from 2.6 min (20 atoms, 441 k-points) to 25 min (80 atoms, 32 k-points, cell with vacuum) on 16 vCPUs (AMD EPYC), summing to 73 min.", "Together these used 30 vCPU-hours.", "These runs were for 4 cuts of its faces together."]}}